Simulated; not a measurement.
{"formula": "Y2ZnBi4", "space_group": "P-4m2", "property": "optical response and colour of a metal", "method": {"name": "r²SCAN+rVV10", "program": "dft", "known_error": "In our tests on 21 metals, its reflectance near 633 nm missed the measured one by 4 percentage points in the median, but by 19 to 28 in copper, TiN and AuAl₂, and in an earlier test by 38 in VN."}, "notes": ["The spectrum is that of independent particles, without local fields or spin–orbit coupling. The free electrons' damping isn't calculated, but taken as 0.1 eV. The transitions between bands are smeared by 0.1 eV, and their lifetimes, which would smooth peaks and dips, are left out.", "A reflectance is a flat surface's at normal incidence, and the colour is that of its mirror reflection in daylight. They and ε are means over polarisations. The film is free-standing and has that mean ε, and the sunlight is AM1.5G. The sphere is far smaller than the wavelength, and a value for a range is a mean over photon energy. The dip is the lowest clear local minimum from 390 to 750 nm, and its place is only rough.", "The lowest plasmon is taken as the first energy at which ε₁ rises through zero with an ε₂ under 2, or under 5 if that zero is sharp. The strongest peak of energy loss can lie far higher. Over 8 eV ε₁ often grazes zero, so the plasmon can be many eV wide, and another zero could have counted. Its energy hasn't been tested against measurement."], "structure": {"cell": {"a": 4.481, "c": 9.77}, "sites": [["Y", "2g", 0, 0.5, 0.2434], ["Zn", "1a", 0, 0, 0], ["Bi", "1c", 0.5, 0.5, 0.5], ["Bi", "1d", 0, 0, 0.5], ["Bi", "2g", 0, 0.5, 0.8396]], "relaxed_in": "r²SCAN+rVV10", "starting_structure": "a guess, made by putting other elements into another crystal's structure, and relaxing or resizing it with learned potentials"}, "values": {"unscreened_plasma_energy_of_free_electrons_eV": 4.9, "least_unscreened_plasma_energy_over_polarisations_eV": 2.77, "polarisation_of_plasmon_and_onset": "across c", "lowest_plasmon_eV": 14.18, "interband_onset_eV": null, "reflectance_percent": {"450 nm": 54, "550 nm": 49, "633 nm": 50, "650 nm": 51}, "permittivity_at_633_nm": {"ε1": 4.2, "ε2": 18}, "dip_in_reflectance": {"wavelength_nm": 580, "reflectance_percent": 48}, "interband_ε2": {"0.5 eV": 46, "0.75 eV": 21, "1 eV": 17, "1.25 eV": 15, "1.5 eV": 16, "2 eV": 18, "3 eV": 18, "5 eV": 6.5}, "colour_CIELAB": {"L*": 76, "a*": 1, "b*": -3, "C*": 4}, "sunlight_absorbed_by_an_opaque_piece_percent": 43, "daylight_through_a_10_nm_film_percent": 23, "width_of_hyperbolic_range_eV": 0.0, "absorption_of_a_small_sphere_in_water_um2_per_um3": {"400 to 700 nm": 13, "700 to 1350 nm": 6.4}, "mean_interband_ε2_from_800_to_2500_nm": 21}, "ground_state": {"method": "r²SCAN+rVV10", "program": "dft", "energy_above_hull_meV_per_atom": 69, "magnetic_order": "none"}, "notes_on_the_results": {"notes": ["The free electrons' plasma energy is 4.90 eV (5.7 across c and 2.8 along c). The plasmon is given for light polarised across c, where the crystal conducts best. That polarisation's ε₁ first rises through zero at 1.57 eV, but with an ε₂ of 16 that is too damped to count as a plasmon. The lowest zero that is sharp, or has little loss, is the plasmon at 14.18 eV.", "Up to 8 eV, the mean ε₂ of the transitions between bands has a local peak of 21 at 2.6 eV. For light polarised across c, the ε₂ of the transitions between bands is already over 1 at 0.3 eV, the lowest energy that is looked at, so no onset is given. A clear window, in which it stays under 1 just above the plasmon, is looked for only where the plasmon lies under 5 eV.", "At 633 nm, depending on the polarisation, it reflects 51% across c and 49% along c, a contrast of 2 points.", "The absorption of a small sphere of it in water has no strong, clear peak between 0.5 and 5 eV, but rises to 80 μm² per μm³ by 5 eV. The sphere's plasmon needs ε₁ near −3.5 and a small ε₂.", "From 0.54 eV to 1.57 eV, ε₁ is negative for one polarisation and positive for another, and that is the widest of several such stretches. But to count as hyperbolic it has to be larger in size than ε₂ in both, and no such range is 0.05 eV wide. Within that stretch it comes nearest at 0.76 eV, where ε is −59 + 30i across c and 16 + 18i along c."]}, "run_times": {"this_property": ["r²SCAN+rVV10 single point with independent-particle optics (7 atoms, 294 k-points, 147-point k-mesh for the optics, 113 bands, k·p interpolation between the k-points): 62 s on 4 vCPUs (AMD EPYC)."]}}